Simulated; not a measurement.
{"formula": "Rb2CuAs", "space_group": "Cmcm", "property": "effective masses", "method": {"name": "r²SCAN+rVV10 without spin–orbit coupling or phonons, as the bare bands' conductivity masses, averaged over each edge's carriers at 300 K", "program": "The DFT code and BoltzTraP2 26.3.1", "known_error": "We have no test on bands as narrow as its holes', whose masses depend strongly on the functional, and whose real carriers often hop as small polarons, while in our tests the electrons' masses of 12 semiconductors were 8% off HSE06's."}, "notes": ["A carrier's mass is the harmonic mean over directions.", "The distance to the next band is the least at one k-point, among the states within 0.1 eV of the edge.", "A density-of-states mass gives the effective density of states at 300 K, and can lie under the conductivity mass where a band isn't parabolic.", "The remaining notes are on the crystal's structure and ground state.", "The gap in r²SCAN+rVV10 is typically 20 to 30% too narrow, by our tests."], "values": {"electron_mass_mₑ": 0.42, "electron_masses_by_direction_mₑ": {"along c": 0.3, "along b": 0.52, "along a": 0.53}, "electron_density_of_states_mass_mₑ": 0.57, "effective_density_of_conduction_states_at_300_K_per_cm3": 1.1e+19, "conduction_bottom_at": "Γ", "distance_to_the_next_conduction_band_eV": 0.02, "hole_mass_mₑ": 3.2, "hole_masses_by_direction_mₑ": {"along b": 2.7, "along a": 3.5, "along c": 3.7}, "hole_density_of_states_mass_mₑ": 2.9, "effective_density_of_valence_states_at_300_K_per_cm3": 1.2e+20, "valence_top_at": "Γ", "distance_to_the_next_valence_band_eV": 0.42}, "structure": {"cell": {"a": 10.462, "b": 7.623, "c": 6.056}, "sites": [["Rb", "8g", 0.1676, 0.3508, 0.25], ["Cu", "4a", 0, 0, 0], ["As", "4c", 0, 0.7693, 0.25]], "relaxed_in": "r²SCAN+rVV10", "starting_structure": "a calculated one, made by putting other elements into a structure from the Materials Project or the Crystallography Open Database and relaxing it with the learned potential PET-OMat"}, "ground_state": {"method": "r²SCAN+rVV10", "program": "dft", "energy_above_hull_meV_per_atom": 0, "magnetic_order": "none"}, "run_times": {"this_property": ["r²SCAN+rVV10 single point with band energies (8 atoms, 36 k-points, bands at 48 k-points): 14 s on 4 vCPUs (Intel Xeon).", "r²SCAN+rVV10 single point with band energies, 5 runs (8 atoms, 36 k-points): from 7 s (bands at 112 k-points) to 16 s (bands at 320 k-points) on 16 vCPUs (Intel Xeon), summing to 58 s.", "BoltzTraP2, band interpolation and Boltzmann transport (8 atoms, 6 bands, 619 irreducible k-points): 14 s on 4 vCPUs (AMD EPYC).", "Together these used 17 vCPU-minutes."]}}